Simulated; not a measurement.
{"formula": "GeSe", "space_group": "Pnma", "property": "phonon-limited carrier mobility", "of": {"carriers": "electrons"}, "method": {"name": "Iterated Boltzmann equation with all phonons and electron–phonon matrix elements in PBEsol at the structure given, dipoles and quadrupoles included, on bands that our own script fitted to HSE06's, with spin–orbit coupling in the bands but not in the permittivities", "program": "ABINIT 10.8.3, and our DFT code for HSE06's bands", "known_error": "It leaves out defects, dopants and two-phonon scattering, and in our tests on ten mobilities it gave 0.7 to 3.2 times the measured value, and typically 1.7 times. None of those ten was across layers, where GaSe's electrons got 5 to 6.5 times their measured mobility."}, "notes": ["The conductivity mass is the harmonic mean over three axes.", "Values without an axis are means over directions.", "The remaining notes are on the crystal's structure and ground state.", "A real form can lie above another if it is made at high pressure or temperature. DFT can also misrank two forms, as r²SCAN puts rutile above anatase, and hcp Co above bcc."], "caution": "Some of these results are doubtful; see the notes after them.", "values": {"drift_mobility_300K_cm2_per_V_s": 61, "drift_mobility_by_axis_300K_cm2_per_V_s": {"a": 63, "b": 68, "c": 50}, "weighted_mobility_300K_cm2_per_V_s": 43, "diffusion_coefficient_300K_cm2_per_s": 1.6, "momentum_relaxation_time_300K_fs": 19, "acoustic_branches_share_of_resistance_to_nearest_5_percent": null, "conductivity_mass_300K_in_electron_masses": 0.55, "conductivity_mass_by_axis_300K_in_electron_masses": {"a": 0.31, "b": 0.97, "c": 0.85}, "density_of_states_mass_of_all_valleys_300K_in_electron_masses": 0.8, "effective_density_of_states_300K_1e19_per_cm3": 1.8, "modelled_seebeck_coefficient_at_1e18_per_cm3_300K_microvolt_per_K": -510, "modelled_highest_power_factor_300K_microwatt_per_cm_K2": 19, "electronic_permittivity": 13.0, "static_permittivity": 19.9, "highest_phonon_energy_meV": 28}, "structure": {"cell": {"a": 10.957, "b": 3.798, "c": 4.547}, "sites": [["Ge", "4c", 0.1242, 0.25, 0.1164], ["Se", "4c", 0.3518, 0.25, 0.9896]], "relaxed_in": "r²SCAN+rVV10", "starting_structure": "a measured one from the Crystallography Open Database"}, "ground_state": {"method": "r²SCAN+rVV10", "program": "our DFT code", "energy_above_hull_meV_per_atom": 29, "magnetic_order": "none"}, "notes_on_the_results": {"notes": ["Along at least one direction, the mobility isn't converged.", "Of the electrons, 77% lie in one valley at Γ, 13% in four valleys near k = (0.12, 0.34, 0) in the cell's reciprocal vectors (61 meV further from the gap) and 10% in four valleys near k = (0, 0.43, 0.17) in the cell's reciprocal vectors (75 meV further from the gap). HSE06 can misplace one valley against another by 0.1 eV, which could change the mobility severalfold. The valleys' places and number are PBEsol's.", "The acoustic phonons (the three lowest branches) cause about 10% of the resistance, as found by a run with them alone.", "The permittivities are PBEsol's, with its gap widened by 0.58 eV, as much as HSE06 widens it between PBEsol's edges. 1/ε∞ − 1/ε₀, together with the polar phonons' energy, sets how strongly those of long wavelength scatter. At shorter wavelengths the scattering keeps more of PBEsol's own screening.", "The Seebeck coefficient and the power factor are from a model with these carriers alone, in which the conductivity is a power of the energy, fitted to the Boltzmann equation's solution. The power factor is the highest within the doping that the model covers, at about 5 × 10¹⁹ per cm³. The power factor is still rising there, but the model covers no higher doping. The model leaves out scattering by dopants, screening by their carriers, and phonon drag. In our tests on 19 samples of seven crystals, within the doping that it covers, it gave 0.3 to 1.4 times the measured Seebeck coefficients, and typically 0.8 times. It gave 1.2 to 6 times four measured power factors. With a third as many wavevectors the power factor is 70% lower.", "With PBEsol's own bands (conductivity mass 0.18 mₑ) and electronic permittivity (15.2), the mobility would be about 1.5 times as high. On PBEsol's own bands the main kind of valley holds only 43% of the electrons, so the result rests on HSE06's offsets between the valleys. With a third as many wavevectors for the carriers, the mobility changes by under 2%. That is for the mean. The coarser mesh gives 2.8 along a, 110 along b and 74 along c, so the mobility isn't converged in any direction. That coarser mesh, or one like it, gave the acoustic phonons' share and the values on PBEsol's own bands, which may be far off, so the share isn't among the values.", "The phonon that bends the layers is hard to interpolate, and its speed wasn't corrected, so the scattering by it may be wrong.", "The power factor's model takes all the valleys as one band. Where some lie a little further from the gap, as here, that can leave it too low, by as much as half.", "The remaining notes are on the crystal's structure and ground state.", "The crystal lies 29 meV per atom above another structure of this formula, one from Alexandria in space group R-3m.", "At its size, the gap in r²SCAN+rVV10 is typically 20 to 40% too narrow, by our tests, and can be under half the real one."]}, "run_times": {"this_property": ["ABINIT, PBEsol search for band valleys with its ground state (8 atoms, bands with spin–orbit coupling): 34 min on 32 vCPUs (Intel Xeon).", "ABINIT, PBEsol DFPT electron–phonon coupling with its ground state and iterative Boltzmann mobilities (8 atoms, 32-point q-mesh, k-meshes up to 12×62×66 near the band edge, bands with spin–orbit coupling): 8.6 h on 60 vCPUs (Intel Xeon)."]}}